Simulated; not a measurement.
{"formula": "CsRb2LaF6", "space_group": "C2/m", "property": "effective masses", "method": {"name": "r²SCAN without spin–orbit coupling or phonons, as the bare bands' conductivity masses, averaged over each edge's carriers at 300 K", "program": "The DFT code and BoltzTraP2 26.3.1", "known_error": "We have no test on bands as narrow as its holes', whose masses depend strongly on the functional, and whose real carriers often hop as small polarons, while in our tests the electrons' masses of 12 semiconductors were 8% off HSE06's."}, "notes": ["A carrier's mass is the harmonic mean over directions.", "The distance to the next band is the least at one k-point, among the states within 0.1 eV of the edge.", "The remaining notes are on the crystal's structure and ground state.", "The gap of a halide in r²SCAN is typically 25 to 35% too narrow, by our tests."], "values": {"electron_mass_mₑ": 0.57, "electron_masses_by_direction_mₑ": {"at 15° from a": 0.54, "along b": 0.55, "at 15° from the normal to the ab plane": 0.62}, "electron_density_of_states_mass_mₑ": 0.56, "effective_density_of_conduction_states_at_300_K_per_cm3": 1.1e+19, "conduction_bottom_at": "Γ", "distance_to_the_next_conduction_band_eV": 1.07, "hole_mass_mₑ": 6.4, "hole_masses_by_direction_mₑ": {"at 3° from the normal to the bc plane": 2.5, "at 3° from c": 22, "along b": 31}, "hole_density_of_states_mass_mₑ": 9.7, "effective_density_of_valence_states_at_300_K_per_cm3": 7.6e+20, "valence_top_at": "Γ", "distance_to_the_next_valence_band_eV": 0.03}, "structure": {"cell": {"a": 11.945, "b": 6.987, "c": 6.997, "beta": 123.86}, "sites": [["Cs", "2a", 0, 0, 0], ["Rb", "4i", 0.2476, 0, 0.7128], ["La", "2d", 0, 0.5, 0.5], ["F", "4i", 0.2928, 0, 0.1455], ["F", "8j", 0.0853, 0.2705, 0.3717]], "relaxed_in": "r²SCAN", "starting_structure": "a calculated one from the Alexandria database"}, "ground_state": {"method": "r²SCAN", "program": "dft", "energy_above_hull_meV_per_atom": 61, "magnetic_order": "none"}, "run_times": {"this_property": ["r²SCAN single point with band energies (10 atoms, 48 k-points, bands at 68 k-points): 20 s on 4 vCPUs (Intel Xeon).", "r²SCAN single point with band energies, 4 runs (10 atoms, 48 k-points): from 8 s (bands at 218 k-points) to 20 s (bands at 320 k-points) on 16 vCPUs, summing to 56 s.", "BoltzTraP2, band interpolation and Boltzmann transport (10 atoms, 8 bands, 550 irreducible k-points): 7 s on 4 vCPUs (AMD EPYC).", "Together these used 17 vCPU-minutes."]}}